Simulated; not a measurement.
{"formula": "CeCm4O10", "space_group": "I4/mmm", "property": "optical response and colour of a metal", "method": {"name": "r²SCAN", "program": "dft", "known_error": "In our tests on 21 metals, its reflectance near 633 nm missed the measured one by 4 percentage points in the median, but by 19 to 28 in copper, TiN and AuAl₂, and in an earlier test by 38 in VN."}, "notes": ["The spectrum is that of independent particles, without local fields or spin–orbit coupling. The free electrons' damping isn't calculated, but taken as 0.1 eV. The transitions between bands are smeared by 0.1 eV, and their lifetimes, which would smooth peaks and dips, are left out.", "A reflectance is a flat surface's at normal incidence, and the colour is that of its mirror reflection in daylight. They and ε are means over polarisations. The film is free-standing and has that mean ε, and the sunlight is AM1.5G. The sphere is far smaller than the wavelength, and a value for a range is a mean over photon energy. The dip is the lowest clear local minimum from 390 to 750 nm, and its place is only rough.", "These are the figures of the magnetic order that is given, and can change much with that order. The plasma energy and colour can be far off if the moments are false. Correlation, which makes the electrons of a narrow f band heavier, is left out, so the real plasma energies are probably lower. r²SCAN misplaces the f levels of Ce and Cm, so the transitions from or to them are unreliable.", "The lowest plasmon is taken as the first energy at which ε₁ rises through zero with an ε₂ under 2, or under 5 if that zero is sharp. The strongest peak of energy loss can lie far higher. Over 8 eV ε₁ often grazes zero, so the plasmon can be many eV wide, and another zero could have counted. Its energy hasn't been tested against measurement.", "The remaining notes are on the crystal's structure and ground state.", "Nearly all the compounds of Cm from which the hull is built are copies of like elements' compounds, so a missing competing phase is likelier than usual.", "r²SCAN leaves the 4f electron of trivalent Ce at the Fermi level, which can make an insulator a metal. A partly filled 4f shell has several states in r²SCAN, and a calculation can end in one that is up to 0.1 eV per atom above the lowest.", "A partly filled 5f shell has several states in r²SCAN, and a calculation can end in one that is up to 0.1 eV per atom above the lowest, with another gap and another ranking of the magnetic orders.", "The ground state's moments on curium are the spins alone, without the orbital moments that spin–orbit coupling brings. The real moments on curium, and their order, may be quite different, or they may vanish.", "r²SCAN can choose the wrong magnetic order in a metal."], "caution": "The crystal's structure or ground state is in some doubt; see the notes after the results.", "structure": {"cell": {"a": 3.835, "c": 27.079}, "sites": [["Ce", "2a", 0, 0, 0], ["Cm", "4e", 0, 0, 0.2], ["Cm", "4e", 0, 0, 0.4004], ["O", "4d", 0, 0.5, 0.25], ["O", "8g", 0, 0.5, 0.0502], ["O", "8g", 0, 0.5, 0.1503]], "relaxed_in": "r²SCAN", "starting_structure": "a guess, made by putting other elements into another crystal's structure, with its cell estimated from like compounds, by learned potentials and a fit to DFT's volumes"}, "values": {"unscreened_plasma_energy_of_free_electrons_eV": 1.85, "least_unscreened_plasma_energy_over_polarisations_eV": 1.05, "polarisation_of_plasmon_and_onset": "across c", "lowest_plasmon_eV": 15.61, "interband_onset_eV": null, "reflectance_percent": {"450 nm": 16, "550 nm": 21, "633 nm": 19, "650 nm": 19}, "permittivity_at_633_nm": {"ε1": 5.3, "ε2": 2.9}, "dip_in_reflectance": {"wavelength_nm": 440, "reflectance_percent": 16}, "interband_ε2": {"0.5 eV": 19, "0.75 eV": 5.7, "1 eV": 3.0, "1.25 eV": 1.8, "1.5 eV": 1.0, "2 eV": 2.9, "3 eV": 2.6, "5 eV": 3.1}, "colour_CIELAB": {"L*": 52, "a*": -6, "b*": 6, "C*": 9}, "sunlight_absorbed_by_an_opaque_piece_percent": 74, "daylight_through_a_10_nm_film_percent": 68, "width_of_hyperbolic_range_eV": 0.0, "absorption_of_a_small_sphere_in_water_um2_per_um3": {"400 to 700 nm": 10, "700 to 1350 nm": 12}, "mean_interband_ε2_from_800_to_2500_nm": 4.6}, "ground_state": {"method": "r²SCAN", "program": "dft", "energy_above_hull_meV_per_atom": 4, "magnetic_order": "ferromagnetic", "kind_of_order_is_decided_in_this_method": false}, "notes_on_the_results": {"notes": ["The free electrons' plasma energy is 1.85 eV (2.1 across c and 1.0 along c). The plasmon is given for light polarised across c, where the crystal conducts best. That polarisation's ε₁ first rises through zero at 1.13 eV, but with an ε₂ of 2.4 that is too damped to count as a plasmon. With such a loss a zero counts only if its width is under a fifth of its energy, and this one's width is 0.42 eV. The lowest zero that is sharp, or has little loss, is the plasmon at 15.61 eV. By axis, the lowest plasmons are: none under 8 eV (a zero at 1.13 eV is too damped) across c and 1.28 eV along c.", "Up to 8 eV, the mean ε₂ of the transitions between bands has local peaks of 4.0 at 2.4 eV, 5.6 at 3.8 eV, 4.0 at 4.7 eV and 4.5 at 6.6 eV. For light polarised across c, the ε₂ of the transitions between bands is already over 1 at 0.3 eV, the lowest energy that is looked at, so no onset is given. A clear window, in which it stays under 1 just above the plasmon, is looked for only where the plasmon lies under 5 eV.", "Between 0.5 and 5 eV, a small sphere of it in water absorbs with its most prominent peak at 0.95 eV, where its cross-section for each volume is 26 μm² per μm³ and ε is −2.4 + 2.9i for the polarisation that absorbs most. By 5 eV that cross-section has risen further, to 35. The sphere's plasmon needs ε₁ near −3.5 and a small ε₂.", "From 1.13 eV to 1.28 eV, ε₁ is negative for one polarisation and positive for another, and that is the widest of several such stretches. But to count as hyperbolic it has to be larger in size than ε₂ in both, and no such range is 0.05 eV wide. Within that stretch it comes nearest at 1.23 eV, where ε is 0.98 + 2.3i across c and −0.82 + 1.6i along c.", "The remaining notes are on the crystal's structure and ground state.", "The magnetic order is undecided, since the lowest states are too close to rank with confidence.", "r²SCAN puts the filled 5f levels of curium too high and the empty ones too low, which can close a gap, and then makes its magnetic order unreliable. Such salts are usually insulators, so the real crystal may well have a gap."]}, "run_times": {"this_property": ["r²SCAN single point with independent-particle optics (15 atoms, 484 k-points, 123 empty bands, k·p interpolation between the k-points, spin-polarised): 89 min on 16 vCPUs (Intel Xeon)."]}}